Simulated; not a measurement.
{"title": "Neutral ligand's displacement, on hydroxylated monoclinic HfO₂(-111), with 2.3 terminal OH and 2.3 bridging OH per nm²: a surface O displaces CO from Ru(chd)(CO)₃", "sort": "neutral ligand's displacement", "process": "Steps of this sort occur in a precursor's half-cycle of atomic layer deposition. These molecules and this surface are one of many combinations that were calculated for comparison, and need not be a working process.", "equation": "Ru(chd)(CO)₃ → Ru(chd)(CO)₂* + CO", "notation": "A star marks what is bound to the surface. chd is 1,3-cyclohexadiene and CO is carbonyl.", "surface": "hydroxylated monoclinic HfO₂(-111), with 2.3 terminal OH and 2.3 bridging OH per nm²", "molecules": ["Ru(chd)(CO)₃, tricarbonyl(1,3-cyclohexadiene)ruthenium", "CO, carbon monoxide"], "series": [{"series": "on several surfaces: a surface X displaces CO from Ru(chd)(CO)₃", "what_changes": "the surface", "here": "hydroxylated monoclinic HfO₂(-111), with 2.3 terminal OH and 2.3 bridging OH per nm²"}, {"series": "on hydroxylated monoclinic HfO₂(-111), with 2.3 terminal OH and 2.3 bridging OH per nm²: a surface O displaces CO from a precursor of Ru", "what_changes": "the rest of the precursor", "here": "Ru(chd)(CO)₃"}], "method": {"slab": "The slab was cut from the bulk crystal, with 3 trilayers, of which the lowest is held. Water was split on it, at places that were sought with the learned potential PET-MAD and ranked in r²SCAN+rVV10. Its back has the same ending, which is held too. The cell has r²SCAN+rVV10's own lattice constants. A terminal OH can lean over to bridge two Hf at almost no change of energy, so an adsorbate can move it. On the like face of ZrO₂ every OH is bridging. For this record DFT relaxed all but the 45 held atoms of the slab's 126 (Hf₃₆H₁₂O₇₈), in a periodic cell of 11.87 by 12.09 Å at 114° (1.31 nm²) that is 30 Å high.", "dft": "Plane-wave PAW DFT in our DFT code, with a cutoff of 540 eV (around which the plane waves fade out), the Γ point alone, Gaussian smearing of 0.01 eV and a dipole correction. Each gas is one molecule in a box, at the same cutoff. Structures were converged on r²SCAN+rVV10's own forces, to 0.03 eV/Å unless a doubt says otherwise, by our optimiser, in which a learned potential only chooses the next point. Each energy is then a single point with a search for lower electronic states, magnetic ones included. The values in HSE06-D3(BJ), rev-vdW-DF2, RPBE and ωB97M-V are such single points on r²SCAN+rVV10's structures, and not those methods' own minima or saddles. RPBE has no dispersion term, so can put a state that dispersion binds, as it does a large adsorbed molecule, far too high.", "search": "Paths were searched with the potential PET-MAD (PET-MAD-S 1.6, learned from r²SCAN without spin), with D3(BJ) added. From 12 choices of reacting atoms it relaxed 224 poses with the bonds half made, tried to climb from 35 of them to saddles, and drove the bonds from 20 other starts, and found 32 paths, repeats included. The choices were of these sorts: at an OH bonded to one Hf; at an OH bonded to two Hf; at an O atom bonded to three Hf. A second learned potential made 180 further searches for saddles and relaxed 200 poses of the adsorbed gas. 8 of the lowest paths were then tried in DFT. The record gives one that runs downhill from the gas if there is one, and otherwise the lowest, preferring those without side reactions. Each saddle has a negative curvature in DFT, and was followed down on both sides. A lower path, or another reaction altogether, may exist. Any barrier between the gas and the path's start wasn't searched for in DFT.", "zero_point_terms": "They are harmonic, from the vibrations of 7 atoms at and around the reacting bonds, with all the others held. Each is for r²SCAN+rVV10's own states, and needn't suit a method whose value is between others. None is given for a value whose free molecule isn't wholly among those atoms.", "warnings": "The optimiser's points go through the program's interface for dynamics, which can warn of a trajectory's energy whenever the search jumps to an unrelated structure. A real change of electronic state at a given structure shows against its single point, and is then listed as a doubt."}, "known_errors": ["This sort of step hasn't been checked against measurements. Where 17 of our saddles' energies from the gas were set against experiments, mostly for small molecules on silicon and metals, r²SCAN+rVV10 was off by 0.38 eV on average (70% of their mean size), and too low in 16. On the same structures the error was 0.30 eV (55%) in rev-vdW-DF2, 0.28 eV (51%) in RPBE.", "In 97 random steps of this kind, searched with one potential, a second search with twice the tries found a path more than 0.1 eV lower, or one with no barrier, in 16, where barriers averaged 0.9 eV. Three slower ones hadn't ended, and neither search can find a mechanism that wasn't among its routes.", "On our structures, mostly of non-metals, VASP's single points repeated 133 of r²SCAN+rVV10's barriers to 0.008 eV on average (1% of their mean size), and 159 reaction energies to 0.012 eV (1%). A finer k-mesh moved such values by under 0.01 eV on average (under 1%), and by 0.17 eV at most.", "Energies are electronic ones, extrapolated to no smearing, with no zero-point, thermal or entropy terms and no spin–orbit coupling. They hold for this slab and coverage, and the slab's size wasn't varied for this case."], "reacting_bonds": {"site_and_mechanism": "at an OH bonded to two Hf", "bonds_to_break": ["Ru127–C146"]}, "outcome": "One saddle was found on the path.", "values": [{"quantity": "barrier", "definition": "The energy of the saddle less that of the path's start.", "eV": {"r²SCAN+rVV10": 1.28, "HSE06-D3(BJ)": 1.37, "rev-vdW-DF2": 1.28, "RPBE": 1.54, "ωB97M-V": 1.36}, "agreement": "The slab's 4 methods with dispersion span 0.09 eV, or 7% of r²SCAN+rVV10's value.", "zero_point_term_to_add_eV": {"r²SCAN+rVV10": -0.05}}, {"quantity": "saddle's energy from the gas", "definition": "The energy of the saddle less that of the reactants apart. It's negative where the saddle lies below the gas's level.", "eV": {"r²SCAN+rVV10": 0.24, "HSE06-D3(BJ)": 0.34, "rev-vdW-DF2": 0.54, "RPBE": 2.05, "ωB97M-V": 0.34}, "agreement": "The slab's 4 methods with dispersion agree on the sign, and span 0.30 eV, or 125% of r²SCAN+rVV10's value. RPBE, without dispersion, has the same sign as r²SCAN+rVV10."}, {"quantity": "reverse barrier", "definition": "The energy of the saddle less that of the path's end.", "eV": {"HSE06-D3(BJ)": 0.36, "rev-vdW-DF2": 0.24, "RPBE": 0.1, "ωB97M-V": 0.47}, "zero_point_term_to_add_eV": {"r²SCAN+rVV10": -0.02}}, {"quantity": "largest rise", "definition": "Each method's own largest rise from one state to a later one, between the reactants and the products, among the states that it calculated. In r²SCAN+rVV10 it's from the path's start to the products apart.", "eV": {"r²SCAN+rVV10": 1.29, "HSE06-D3(BJ)": 1.37, "rev-vdW-DF2": 1.28, "RPBE": 2.05, "ωB97M-V": 1.36}, "agreement": "The slab's 4 methods with dispersion span 0.09 eV, or 7% of r²SCAN+rVV10's value.", "zero_point_term_to_add_eV": {"r²SCAN+rVV10": -0.1}}, {"quantity": "adsorption energy", "definition": "The energy of the path's start less that of the reactants apart. It's negative where the gas binds, before it reacts. Only places near the reacting sites were searched.", "eV": {"r²SCAN+rVV10": -1.04, "HSE06-D3(BJ)": -1.02, "rev-vdW-DF2": -0.74, "RPBE": 0.51, "ωB97M-V": -1.01}, "agreement": "The slab's 4 methods with dispersion agree on the sign, and span 0.30 eV, or 29% of r²SCAN+rVV10's value. RPBE, without dispersion, has the opposite sign to r²SCAN+rVV10."}, {"quantity": "reaction energy", "definition": "The energy of the products apart less that of the reactants apart. It's negative where the step releases energy. The surface after was relaxed from this path's end, and may not be in its lowest form.", "eV": {"HSE06-D3(BJ)": 0.22, "rev-vdW-DF2": 0.52, "RPBE": 1.8, "ωB97M-V": 0.08}}, {"quantity": "reaction energy to the lowest product found", "definition": "The same equation's energy, to the lowest product of a separate search over sites and conformers, which a learned potential proposed and DFT relaxed. No path to that product was calculated. This case's series take this value. Its route or site, before it relaxed: at an OH bonded to one Hf. In it O121 is bonded to H124, Hf97 and Ru127; Ru127 is bonded to C142, C144, C130, C131, O121, C132 and C133.", "eV": {"r²SCAN+rVV10": 0.16, "HSE06-D3(BJ)": 0.08, "rev-vdW-DF2": 0.45, "RPBE": 1.52, "ωB97M-V": -0.07}, "agreement": "The slab's 4 methods with dispersion disagree on the sign, and span 0.52 eV, or 325% of r²SCAN+rVV10's value. RPBE, without dispersion, has the same sign as r²SCAN+rVV10."}, {"quantity": "reaction energy before anything leaves", "definition": "The energy of the path's end less that of the reactants apart.", "eV": {"r²SCAN+rVV10": -0.05, "HSE06-D3(BJ)": -0.02, "rev-vdW-DF2": 0.3, "RPBE": 1.95, "ωB97M-V": -0.12}, "agreement": "The slab's 4 methods with dispersion disagree on the sign, and span 0.42 eV. RPBE, without dispersion, has the opposite sign to r²SCAN+rVV10."}, {"quantity": "desorption energy of what leaves", "definition": "The energy of the products apart less that of the path's end. It includes the surface's relaxation afterwards, and no barrier to it was searched for.", "eV": {"HSE06-D3(BJ)": 0.24, "rev-vdW-DF2": 0.22, "RPBE": -0.15, "ωB97M-V": 0.2}, "zero_point_term_to_add_eV": {"r²SCAN+rVV10": -0.06}}], "rate_constants": {"about": "log₁₀ of rates in s⁻¹ over one saddle at one site, by harmonic transition-state theory. Each takes its method's energies, and r²SCAN+rVV10's quantum vibrations of the atoms that the zero-point terms cover, with those under 50 cm⁻¹ raised to that. The spread is that of the methods with dispersion. It isn't the whole error, since tunnelling, other paths, anharmonic motion and the other atoms' entropy are left out. None is given where a barrier is too low for the theory, or from a molecule that the method binds by under 3kT. They haven't been checked against measurements, and aren't rates of growth or etching.", "tables": [{"of": "From the path's start over the saddle. The molecule can desorb instead, so this doesn't rank gases by how readily they react.", "rates": [{"celsius": 100, "log10_per_second": {"r²SCAN+rVV10": -3.3, "HSE06-D3(BJ)": -4.5, "rev-vdW-DF2": -3.2, "RPBE": null, "ωB97M-V": -4.3}, "spread_in_decades": 1.3}, {"celsius": 200, "log10_per_second": {"r²SCAN+rVV10": 0.3, "HSE06-D3(BJ)": -0.6, "rev-vdW-DF2": 0.4, "RPBE": null, "ωB97M-V": -0.5}, "spread_in_decades": 1.0}, {"celsius": 300, "log10_per_second": {"r²SCAN+rVV10": 2.7, "HSE06-D3(BJ)": 1.9, "rev-vdW-DF2": 2.7, "RPBE": null, "ωB97M-V": 2.0}, "spread_in_decades": 0.8}, {"celsius": 400, "log10_per_second": {"r²SCAN+rVV10": 4.3, "HSE06-D3(BJ)": 3.7, "rev-vdW-DF2": 4.4, "RPBE": null, "ωB97M-V": 3.8}, "spread_in_decades": 0.7}]}, {"of": "Backwards from the path's end over the saddle. The molecule can desorb instead, so this doesn't rank gases by how readily they react.", "rates": [{"celsius": 100, "log10_per_second": {"r²SCAN+rVV10": 9.0, "HSE06-D3(BJ)": 7.9, "rev-vdW-DF2": 9.6, "RPBE": null, "ωB97M-V": 6.5}, "spread_in_decades": 3.1}, {"celsius": 200, "log10_per_second": {"r²SCAN+rVV10": 9.8, "HSE06-D3(BJ)": 8.9, "rev-vdW-DF2": 10.3, "RPBE": null, "ωB97M-V": 7.8}, "spread_in_decades": 2.5}, {"celsius": 300, "log10_per_second": {"r²SCAN+rVV10": 10.3, "HSE06-D3(BJ)": 9.6, "rev-vdW-DF2": 10.7, "RPBE": null, "ωB97M-V": null}}, {"celsius": 400, "log10_per_second": {"r²SCAN+rVV10": 10.7, "HSE06-D3(BJ)": 10.1, "rev-vdW-DF2": null, "RPBE": null, "ωB97M-V": null}}]}]}, "states": {"about": "All of these are r²SCAN+rVV10's, unless a key names another method. An atom's number is its place in the cell, and a bonded neighbour is any atom within about 1.3 times the sum of the covalent radii, which at a saddle can be a mere contact. Energies count from the surface before the step, with any arriving gas far away. An imaginary wavenumber is from DFT's curvature along a direction that the optimiser's model gave, so its size is a lower limit. Stiff vibrations are the harmonic ones above 1300 cm⁻¹, of the atoms around the reacting bonds alone. A slab's gap and edges are those of the whole thin slab at its k-points, surface states and underside included, so they aren't the material's own. Where a molecule has no bound empty level, its LUMO is a state of its box. The dipole is the whole cell's, and is positive where its positive end is on top.", "in_order": [{"state": "the surface before the step", "is": "a minimum", "stiff_vibrations_per_cm": [3172], "bonded_neighbours_Å": {"O115": "H118 0.99, Hf108 2.12, Hf92 2.17"}, "bader_charges_e": {"O115": -1.32}, "gap_eV": {"r²SCAN+rVV10": 4.86, "HSE06-D3(BJ)": 5.98}, "band_edges_from_the_vacuum_eV": {"r²SCAN+rVV10": {"highest_filled": -7.01, "lowest_empty": -2.15}, "HSE06-D3(BJ)": {"highest_filled": -7.74, "lowest_empty": -1.76}}, "dipole_e_Å": 0.01}, {"state": "the arriving gas", "is": "a molecule of RuC₉H₈O₃", "lengths_Å": {"Ru127–C146": 1.91}, "stiff_vibrations_per_cm": [2054], "bonded_neighbours_Å": {"Ru127": "C142 1.91, C144 1.91, C146 1.91, C131 2.19, C132 2.19, C130 2.22, C133 2.22", "C146": "O147 1.15, Ru127 1.91"}, "bader_charges_e": {"Ru127": 0.85, "C146": 0.99}, "homo_lumo_gap_eV": {"r²SCAN+rVV10": 4.21, "HSE06-D3(BJ)": 5.0}}, {"state": "the path's start", "is": "a minimum", "energy_eV": -1.04, "lengths_Å": {"Ru127–O115": 3.58, "Ru127–C146": 1.89}, "stiff_vibrations_per_cm": [1959, 3144], "bonded_neighbours_Å": {"O115": "H118 0.99, Hf92 2.12, Hf108 2.15", "Ru127": "C144 1.88, C146 1.89, C142 1.92, C131 2.19, C132 2.20, C130 2.23, C133 2.24", "C146": "O147 1.16, Ru127 1.89"}, "bader_charges_e": {"O115": -1.33, "Ru127": 0.88, "C146": 0.97, "sum over the atoms from the gas": 0.01}, "gap_eV": {"r²SCAN+rVV10": 3.89, "HSE06-D3(BJ)": 4.74}, "dipole_e_Å": 0.43, "other_bonds_since_the_reactants": "Hf102–O145 and Hf108–O147 formed"}, {"state": "the saddle", "is": "a saddle", "energy_eV": 0.24, "lengths_Å": {"Ru127–O115": 2.67, "Ru127–C146": 2.49}, "angles_deg": {"C146–Ru127–O115": 66}, "imaginary_wavenumber_per_cm": 124, "stiff_vibrations_per_cm": [2033, 3116], "bonded_neighbours_Å": {"O115": "H118 1.00, Hf92 2.15, Hf108 2.20", "Ru127": "C144 1.84, C142 1.87, C130 2.14, C131 2.20, C132 2.26, C133 2.29, C146 2.49", "C146": "O147 1.14, Ru127 2.49, Hf108 2.74"}, "bader_charges_e": {"O115": -1.33, "Ru127": 0.86, "C146": 0.98}, "gap_eV": {"r²SCAN+rVV10": 2.03, "HSE06-D3(BJ)": 2.78}, "dipole_e_Å": 0.26, "other_bonds_since_the_reactants": "Hf102–O145 and Hf108–C146 formed"}, {"state": "the path's end", "is": "a minimum", "energy_eV": -0.05, "lengths_Å": {"Ru127–O115": 2.4, "Ru127–C146": 3.37}, "stiff_vibrations_per_cm": [2173, 2934], "bonded_neighbours_Å": {"O115": "H118 1.01, Hf92 2.20, Hf108 2.25", "Ru127": "C144 1.82, C142 1.87, C130 2.12, C131 2.18, C132 2.24, C133 2.31", "C146": "O147 1.13, Hf108 2.53"}, "bader_charges_e": {"O115": -1.32, "Ru127": 0.86, "C146": 1.13}, "gap_eV": {"r²SCAN+rVV10": 2.48, "HSE06-D3(BJ)": 3.36}, "dipole_e_Å": 0.07, "other_bonds_since_the_reactants": "Hf102–O145 and Hf108–C146 formed"}, {"state": "the surface after the step", "is": "a minimum", "lengths_Å": {"Ru127–O115": 2.28}, "stiff_vibrations_per_cm": [2752], "bonded_neighbours_Å": {"O115": "H118 1.02, Hf108 2.21, Hf92 2.23, Ru127 2.28", "Ru127": "C144 1.85, C142 1.88, C130 2.14, C131 2.16, C132 2.22, C133 2.30, O115 2.28"}, "bader_charges_e": {"O115": -1.32, "Ru127": 0.84}, "gap_eV": {"r²SCAN+rVV10": 3.2, "HSE06-D3(BJ)": 4.01}, "band_edges_from_the_vacuum_eV": {"r²SCAN+rVV10": {"highest_filled": -5.42, "lowest_empty": -2.22}, "HSE06-D3(BJ)": {"highest_filled": -5.86, "lowest_empty": -1.85}}, "dipole_e_Å": 0.39, "other_bonds_since_the_reactants": "Hf102–O145 formed"}, {"state": "the leaving gas", "is": "a molecule of CO", "stiff_vibrations_per_cm": [2195], "bonded_neighbours_Å": {"C146": "O147 1.13"}, "bader_charges_e": {"C146": 1.21}, "homo_lumo_gap_eV": {"r²SCAN+rVV10": 7.82, "HSE06-D3(BJ)": 9.19}}]}, "structures": {"about": "Positions in Å of the reacting groups and the atoms that hold them, with the vacuum along +z. The slab is periodic in its plane, so two bonded atoms may be printed a cell apart. The minima and saddles are r²SCAN+rVV10's.", "the path's start": "Hf92 7.74 5.36 14.49; Hf102 4.48 3.20 14.86; Hf108 5.00 7.16 15.09; O115 6.76 6.39 16.06; H118 7.26 7.15 16.44; Ru127 5.98 5.06 19.30; C128 7.99 5.49 21.62; C129 8.05 3.98 21.34; C130 7.61 3.67 19.92; C131 8.05 4.50 18.85; C132 8.00 5.89 19.11; C133 7.52 6.26 20.40; H134 8.97 5.87 21.92; H135 7.32 5.70 22.46; H136 9.07 3.61 21.48; H137 7.42 3.43 22.04; H138 7.47 2.62 19.69; H139 8.27 4.13 17.85; H140 8.19 6.62 18.32; H141 7.32 7.31 20.56; C142 4.87 4.82 20.85; O143 4.24 4.67 21.80; C144 5.23 3.83 18.09; O145 4.78 3.09 17.32; C146 5.10 6.44 18.35; O147 4.57 7.20 17.66", "the saddle": "Hf92 7.75 5.35 14.48; Hf102 4.48 3.19 14.86; Hf108 4.99 7.16 15.10; O115 6.78 6.37 16.10; H118 7.27 7.17 16.44; Ru127 6.08 5.56 18.54; C128 7.55 6.37 21.10; C129 7.38 4.85 21.17; C130 7.22 4.25 19.79; C131 8.10 4.70 18.73; C132 8.27 6.09 18.69; C133 7.59 6.86 19.67; H134 8.48 6.68 21.60; H135 6.74 6.87 21.64; H136 8.25 4.38 21.65; H137 6.52 4.58 21.78; H138 6.92 3.21 19.76; H139 8.50 4.05 17.97; H140 8.75 6.54 17.83; H141 7.57 7.94 19.52; C142 4.73 5.85 19.80; O143 4.01 5.92 20.69; C144 5.24 4.14 17.74; O145 4.72 3.19 17.29; C146 4.92 7.64 17.80; O147 4.60 8.53 18.43", "the path's end": "Hf92 7.75 5.35 14.49; Hf102 4.47 3.19 14.88; Hf108 4.98 7.16 15.11; O115 6.78 6.35 16.19; H118 7.28 7.17 16.48; Ru127 6.66 5.21 18.30; C128 7.93 6.21 20.92; C129 7.74 4.69 21.08; C130 7.66 4.01 19.73; C131 8.62 4.36 18.71; C132 8.82 5.75 18.59; C133 8.10 6.60 19.46; H134 8.82 6.55 21.47; H135 7.08 6.75 21.34; H136 8.57 4.26 21.65; H137 6.83 4.48 21.65; H138 7.35 2.96 19.77; H139 9.10 3.64 18.05; H140 9.33 6.14 17.72; H141 8.09 7.66 19.24; C142 5.25 5.80 19.37; O143 4.48 6.03 20.19; C144 5.64 3.88 17.61; O145 4.87 3.08 17.20; C146 4.77 7.90 17.52; O147 4.65 8.58 18.41"}, "run_times": ["search for the step's paths with the learned potential PET-MAD and D3(BJ) (147 atoms): 7,158 s on 16 vCPUs (Intel Xeon).", "first guesses at the step's saddles with the learned potential PET-MAD and D3(BJ) (147 atoms): 442 s on 16 vCPUs (AMD EPYC).", "searches for saddles and their ends with a learned potential, and not DFT, 3 runs (147 atoms): 58 to 471 s each on one shared H100.", "turning groups about their bonds, with no energies: 3 s on 4 vCPUs (Intel Xeon).", "relaxations with a learned potential, and not DFT, 2 runs (145 to 147 atoms): 39 to 59 s each on one shared H100.", "checks of the proposed structures with the learned potential PET-MAD and D3(BJ), 2 runs (147 atoms): 59 to 673 s each on 8 vCPUs (AMD EPYC, Intel Xeon).", "r²SCAN+rVV10 relaxation in our DFT code, with the learned potential PET-MAD choosing the steps, 10 runs (126 to 147 atoms): 46 to 2,444 s each on 16 vCPUs (AMD EPYC, Intel Xeon).", "r²SCAN+rVV10 single point in our DFT code, with a search for lower electronic states, 13 runs (126 to 147 atoms): 105 to 673 s each on 16 vCPUs (AMD EPYC, AMD EPYC 9755, Intel Xeon, Intel Xeon 6975P-C, Intel Xeon Platinum 8488C).", "r²SCAN+rVV10 relaxation of a molecule in our DFT code, with the learned potential PET-MAD choosing the steps, 2 runs (2 to 21 atoms): 26 to 50 s each on 8 vCPUs (AMD EPYC, AMD EPYC 9755).", "r²SCAN+rVV10 single point of a molecule in our DFT code, with a search for lower electronic states, 2 runs (2 to 21 atoms): 32 to 67 s each on 8 vCPUs (AMD EPYC, Intel Xeon).", "r²SCAN+rVV10 search for saddles and their ends in our DFT code, with the learned potential PET-MAD choosing the steps (147 atoms): 11,746 s on 16 vCPUs (Intel Xeon).", "search for the lowest product with the learned potential PET-MAD and D3(BJ) (147 atoms): 841 s on 16 vCPUs (AMD EPYC).", "rev-vdW-DF2 single point in our DFT code, with a search for lower electronic states, 2 runs (126 to 145 atoms): 72 to 108 s each on 16 vCPUs (AMD EPYC, Intel Xeon 6975P-C).", "RPBE single point in our DFT code, with a search for lower electronic states, 2 runs (126 to 145 atoms): 60 to 85 s each on 16 vCPUs (AMD EPYC, Intel Xeon).", "HSE06-D3(BJ) single point in our DFT code, with a search for lower electronic states (145 atoms): 1,353 s on 16 vCPUs (AMD EPYC 9755).", "ωB97M-V single point in our DFT code, with a search for lower electronic states (145 atoms): 6,835 s on 16 vCPUs (Intel Xeon).", "rev-vdW-DF2 single point of a molecule in our DFT code, with a search for lower electronic states, 2 runs (2 to 21 atoms): 30 to 50 s each on 8 vCPUs (AMD EPYC 9755).", "RPBE single point of a molecule in our DFT code, with a search for lower electronic states, 2 runs (2 to 21 atoms): 14 to 24 s each on 8 vCPUs (AMD EPYC 9755).", "HSE06-D3(BJ) single point of a molecule in our DFT code, with a search for lower electronic states (21 atoms): 40 s on 16 vCPUs (AMD EPYC).", "ωB97M-V single point of a molecule in our DFT code, with a search for lower electronic states (21 atoms): 149 s on 16 vCPUs (Intel Xeon).", "HSE06-D3(BJ) single point of a molecule in our DFT code, with a search for lower electronic states (2 atoms): 22 s on 8 vCPUs (Intel Xeon).", "ωB97M-V single point of a molecule in our DFT code, with a search for lower electronic states (2 atoms): 61 s on 8 vCPUs (Intel Xeon).", "HSE06-D3(BJ) single point in our DFT code, with a search for lower electronic states (126 atoms): 18 s on one H200.", "ωB97M-V single point in our DFT code, with a search for lower electronic states (126 atoms): 56 s on one H200.", "rev-vdW-DF2 single points on 4 structures in our DFT code, with a search for lower electronic states (147 atoms): 703 s on 16 vCPUs (Intel Xeon).", "RPBE single points on 4 structures in our DFT code, with a search for lower electronic states (147 atoms): 332 s on 16 vCPUs (AMD EPYC).", "HSE06-D3(BJ) single points on 4 structures in our DFT code, with a search for lower electronic states (147 atoms): 6,194 s on 16 vCPUs (AMD EPYC 9755).", "ωB97M-V single points on 4 structures in our DFT code, with a search for lower electronic states (147 atoms): 25,764 s on 16 vCPUs (Intel Xeon).", "r²SCAN+rVV10 force constants by finite differences in our DFT code, 5 runs (126 to 147 atoms): 403 to 1,087 s each on 16 vCPUs (AMD EPYC, Intel Xeon, Intel Xeon 6975P-C).", "r²SCAN+rVV10 force constants by finite differences in our DFT code, 2 runs (2 to 21 atoms): 61 to 188 s each on 8 vCPUs (AMD EPYC 9755, Intel Xeon)."]}